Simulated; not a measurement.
{"formula": "Bi2Ga4O9", "space_group": "Pbam", "property": "refractive index and optical absorption", "method": {"name": "r²SCAN by independent particles, moved to HSE06's gap, without excitons, local fields, phonons or spin–orbit coupling", "program": "dft", "known_error": "In our tests on 54 crystals with direct gaps over 1.2 eV, it missed the refractive index measured below the gap by 3% on average, while Abbe numbers were about a quarter too high, and absorption near the edge was often only half the measured."}, "notes": ["If p, d or f levels of Bi form a band edge, spin–orbit coupling mixes them, which can brighten a weak or forbidden transition, though not one that parity forbids, and can shrink the spread between polarisations.", "The onsets share the error of HSE06's gap. In our tests on 56 compounds of Tl, Pb or Bi, HSE06 without spin–orbit coupling missed the measured gap by 0.5 eV on average, and was usually too wide.", "Coordinates of k are in the reciprocal axes of the conventional cell.", "The remaining notes are on the crystal's structure and ground state.", "With spin–orbit coupling a gap in r²SCAN is usually too narrow, so it needn't be nearer the real one than the gap without."], "caution": "Some of these results are doubtful; see the notes after them.", "structure": {"cell": {"a": 7.965, "b": 8.311, "c": 5.906}, "sites": [["Bi", "4g", 0.1748, 0.3297, 0], ["Ga", "4e", 0, 0, 0.2582], ["Ga", "4h", 0.1492, 0.6632, 0.5], ["O", "2d", 0, 0.5, 0.5], ["O", "4g", 0.1473, 0.0685, 0], ["O", "4h", 0.1321, 0.0927, 0.5], ["O", "8i", 0.1301, 0.7929, 0.2433]], "relaxed_in": "r²SCAN", "starting_structure": "a calculated one from the Materials Project"}, "values": {"refractive_index_at_long_wavelengths": 2.02, "electronic_permittivity": 4.09, "refractive_index_at_589_nm": 2.07, "refractive_index_at_589_nm_by_polarisation": {"along a": 2.08, "along b": 2.09, "along c": 2.05}, "birefringence_at_long_wavelengths": 0.03, "birefringence_at_589_nm": 0.031, "abbe_number": 28, "onset_of_direct_absorption_at_1_per_μm_eV": 4.51, "onset_above_band_gap_eV": 0.26, "onset_of_direct_absorption_at_10_per_μm_eV": 5.06, "direct_absorption_at_589_nm_per_μm": 0, "efficiency_of_an_ideal_solar_cell_0.5_μm_thick_by_direct_absorption_percent": 0.0}, "measured": ["The measured refractive index is 2.113, for light polarised along a, for 580 nm light, by the prism method, on a single crystal (Ottinger et al., Acta Crystallographica Section A, 2010). In this crystal's measurements the axes have been renamed where needed, so that they should be the calculated cell's. The papers may name them otherwise.", "The measured refractive index is 2.172, for light polarised along b, for 580 nm light, by the prism method, on a single crystal (Ottinger et al., Acta Crystallographica Section A, 2010). In this crystal's measurements the axes have been renamed where needed, so that they should be the calculated cell's. The papers may name them otherwise.", "The measured refractive index is 2.089, for light polarised along c, for 580 nm light, by the prism method, on a single crystal (Ottinger et al., Acta Crystallographica Section A, 2010). In this crystal's measurements the axes have been renamed where needed, so that they should be the calculated cell's. The papers may name them otherwise.", "An index that is measured with visible or near-infrared light lies above its long-wavelength limit, and the more so the nearer the light is to the gap."], "ground_state": {"method": "r²SCAN", "program": "dft", "energy_above_hull_meV_per_atom": 0, "magnetic_order": "none"}, "notes_on_the_results": {"notes": ["Every transition is moved up by 0.83 eV, which makes the least direct gap 4.28 eV, as in HSE06. The band gap in HSE06 is 4.24 eV, and without phonons nothing is absorbed between the two.", "The transition across r²SCAN's least direct gap, at the zone-boundary point k = (0, 0, 0.5), is forbidden or nearly so: its Kane energy 2|p|²/m is under 0.01 eV. The first transition at that point whose mean Kane energy is 1 eV or more lies 0.26 eV higher.", "Some polarisation reaches 1 per μm at 4.41 eV, and at 4.67 eV all of them do, a spread of 0.25 eV. By axis, it is first reached at 4.41 eV along a, 4.67 eV along b and 4.52 eV along c.", "Up to 11 eV, the mean ε₂, smoothed, has a peak of 5.7 at 6.5 eV.", "Spin–orbit coupling, which is left out, narrows the least direct gap by 0.15 eV, and may move the onsets by as much.", "The remaining notes are on the crystal's structure and ground state.", "The crystal's relaxation began in space group Pnma with 60 atoms in the primitive cell, and ended within 0.03 Å of the higher symmetry of space group Pbam.", "The ground state's band edges weren't searched for again with spin–orbit coupling, so its gap with that may be too wide.", "Without spin–orbit coupling, a wide gap in r²SCAN of an oxide of Bi is typically within about 10% of the measured edge of absorption."]}, "run_times": {"this_property": ["HSE06 single point with band energies (30 atoms, 16 k-points, bands at 2 k-points): 26 s on 16 vCPUs (AMD EPYC).", "r²SCAN single point with independent-particle optics, 2 runs (30 atoms, 48 k-points): 54 s (1 k-point for the optics, 46 empty bands) and 19 min (86 empty bands) on 4 vCPUs (AMD EPYC).", "Together these used 86 vCPU-minutes."]}}